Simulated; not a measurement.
{"formula": "Mg3Au2Zn2", "space_group": "Cmmm", "property": "orbital make-up of the electronic states", "method": {"name": "r²SCAN, with Löwdin's projections of the states", "program": "our DFT code", "known_error": "In our tests on 61 crystals, our DFT code and VASP agreed within 0.05 eV on a centre and 1 point on a share nine times in ten, but another choice of orbitals often changes a share by 10 to 60% of itself, and typically moves a centre by 0.1 eV, or by 0.3 for an early metal's d and 0.7 for a metal's p."}, "notes": ["Our DFT code projects the states on free atoms' orbitals, made orthogonal by Löwdin's method, and our own script averages over energy, so counts and shares are approximate.", "A shell's centre is the mean energy of the middle 80% of its filled states, over all its element's atoms, and its marks are the means around their 10% and 90% points. Its count includes its share of the bonds, so a formally empty shell has one too.", "In our tests against measurement (in arXiv:1505.05245 and arXiv:2007.11150), r²SCAN put the d states of Zn and Cd 1.6 to 3.2 eV too high.", "Energies are from the Fermi level, and states are counted down to −12 eV, or −17 for Zn 3d. A shell may have gaps between its marks, so its centre is a mean and needn't be a level. Weight in a distant band can pull a mark far out, and the centre too.", "Densities of states are of both spins, and are converged to about 5%, except beside narrow peaks and in dips. Those at the Fermi level are averaged over about 0.1 eV, so beside a steep edge they take in its tail.", "These states are calculated without spin–orbit coupling, which would split Au 5d."], "caution": "Some of these results are doubtful; see the notes after them.", "structure": {"cell": {"a": 4.062, "b": 19.103, "c": 3.089}, "sites": [["Mg", "2a", 0, 0, 0], ["Mg", "4i", 0, 0.1533, 0], ["Au", "4j", 0, 0.4233, 0.5], ["Zn", "4j", 0, 0.2852, 0.5]], "relaxed_in": "r²SCAN", "starting_structure": "a calculated one from the Alexandria database"}, "values": {"filled_shells": {"Au 5d": {"electrons_per_atom": 9.8, "centre_eV": -5.05, "lower_mark_eV": -6.1, "upper_mark_eV": -3.9}, "Zn 3d": {"electrons_per_atom": 10.0, "centre_eV": -7.87, "lower_mark_eV": -8.3, "upper_mark_eV": -7.4}}, "states_at_the_fermi_level_per_eV_per_atom": 0.28, "mean_states_per_eV_per_atom_in_ranges_from_the_fermi_level": {"−1.5 to 0 eV": 0.28, "−0.3 to 0 eV": 0.27, "0 to 0.3 eV": 0.28, "0 to 1.5 eV": 0.28}, "shares_at_the_fermi_level_percent": {"Au 5d": 6, "Zn 3d": 1, "the rest": 94}, "states_at_the_fermi_level_per_eV_per_atom_of_its_element": {"Au 5d": 0.056, "Zn 3d": 0.005}}, "ground_state": {"method": "r²SCAN", "program": "our DFT code", "energy_above_hull_meV_per_atom": 74, "magnetic_order": "none"}, "notes_on_the_results": {"notes": ["Within 1.5 eV of the Fermi level the density of states, per eV and atom and averaged over about 0.1 eV, is highest (0.33) at +1.20 eV. Within 1.5 eV of the Fermi level it is lowest (0.22) at +0.50 eV.", "The rest of the states lies in shells that aren't named, such as most elements' outer s, or in no orbital, as between the atoms. At the Fermi level it is so large that the named shells are a poor description. Most metals' empty p shells aren't projected on, so their neighbours' counts and shares take in part of that weight."]}, "run_times": {"this_property": ["Our DFT code, r²SCAN single point with density of states (7 atoms, 972 k-points, 6,069-point k-mesh for the density of states): 33 s on 16 vCPUs (Intel Xeon)."]}}